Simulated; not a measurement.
{"material": "amorphous Ti₀.₆Pr₀.₄O₁.₈ on GaN", "family": "amorphous insulators on GaN and silicon carbide", "design": {"channel": "GaN", "host": "Ti", "guest": "Pr", "share": 0.4, "nitrogen": 0}, "what": "one periodic stack of amorphous Ti₀.₆Pr₀.₄O₁.₈ and GaN(0001), with two interfaces", "formula": "Ga120Pr14Ti21H18N120O72", "method": "Quenched from the melt with the learned potential PET-MAD, and partly relaxed in r²SCAN (our DFT code) with the channel's inner planes held. The barriers use this stack's line-up, HSE06 edges for the channel, and dielectric-dependent PBE0 edges for the vibrating glass. The channel is two mirrored halves, whose backs are capped with hydrogen and face each other across a gap.", "check_against_measurements": {"summary": "Barriers for holes were compared with 18 photoemission values from three groups, mostly of simple oxides on GaN. A change of insulator within one group's values was 0.63 eV off, against 1.03 eV for predicting no change, but among the metal oxides alone it was hardly better than predicting no change. Barriers for electrons failed the same check (1.6 eV off, no better than no change), and oxynitrides, the interface's own dipole and the other properties are unchecked.", "properties": {"barrier for holes": {"bar": "missed, with an error in a change of 0.63 eV, where 0.5 was allowed and predicting no change gives 1.03", "least_change_taken_as_resolved": "0.65 eV"}}, "failed": {"barrier for electrons": "an error in a change of 1.63 eV, against a bar of 0.50 and 1.60 for predicting no change"}}, "known_limit": "Against 12 measured cases on GaN and SiC, ten of this method's conduction edges were within about 0.8 eV, as often high as low. MgO's was about 3 eV too low, and that of an oxide of Al and Ti 1.5 eV too high. So a change in the barrier for electrons between insulators was no better than predicting none. Where our DFT code holds a lanthanide's 4f shell in the core, it uses pslibrary's PAW files with an added f projector. That projector was set by agreement with VASP, so a repeat in VASP isn't wholly independent.", "caveats": ["The learned potential treated Pr as La. DFT has Pr with its 4f shell in the core, so the edges leave out any 4f levels.", "By our own rule, a cell is partly crystallised if its cations' strongest Bragg peak is over half a perfect crystal's. Glassy ones have 0.15 to 0.4 of it, and some lie between.", "The hybrid's gaps of these glasses can miss those of real films by about 2 eV either way. Silica's is 9.9 eV against a measured 8.9 (Afanas'ev and Stesmans, 2000), and MgO's barriers on GaN are 2.3 eV for holes and 0.1 for electrons, against a measured 1.2 and 2.8 (Supardan and colleagues, 2019)."], "against_photoemission": "This very pair wasn't compared. In the check's TiO₂ on GaN, the insulator's conduction edge over the channel's valence edge is 0.53 eV above one group's measured value, and the barrier for holes is 0.34 eV above one group's measured value. This design may miss by another amount.", "quench_ps": 13.8, "partly_crystallised": false, "strongest_bragg_peak_of_the_cations": 0.254, "barriers_ev": {"electrons": 1.314, "holes": 0.672}, "r2scan_gap_at_one_k_point_ev": 2.141, "largest_force_left_ev_angstrom": 0.063, "structure_from_learned_potential": {"lattice_angstrom": [[9.567, 5.524, 0.0], [-9.567, 5.524, 0.0], [0.0, 0.0, 45.948]], "sites_fractional": [["Ga", 0.9989, 0.4991, 0.6105], ["Ga", 0.1661, 0.8326, 0.6098], ["Ga", 0.0003, 0.0036, 0.6086], ["Ga", 0.1733, 0.338, 0.6135], ["Ga", 0.3349, 0.6662, 0.6119], ["Ga", 0.3339, 0.1643, 0.6106], ["Ga", 0.5057, 0.5011, 0.6085], ["Ga", 0.668, 0.8345, 0.6107], ["Ga", 0.5011, 0.0005, 0.6101], ["Ga", 0.6658, 0.3322, 0.6092], ["Ga", 0.8355, 0.6668, 0.6073], ["Ga", 0.8295, 0.1647, 0.6121], ["N", 0.1679, 0.666, 0.5971], ["N", 0.3333, 0.9983, 0.5965], ["N", 0.1699, 0.171, 0.5975], ["N", 0.3372, 0.5018, 0.5969], ["N", 0.4991, 0.8314, 0.5968], ["N", 0.4986, 0.3316, 0.5957], ["N", 0.6692, 0.67, 0.5957], ["N", 0.8328, 0.0016, 0.5964], ["N", 0.6664, 0.1664, 0.5959], ["N", 0.8338, 0.4985, 0.5958], ["N", 0.002, 0.836, 0.5954], ["N", 0.0014, 0.3307, 0.5985], ["Ga", 0.1672, 0.6665, 0.5544], ["Ga", 0.3336, 0.9999, 0.5541], ["Ga", 0.1678, 0.1684, 0.5546], ["Ga", 0.3332, 0.5001, 0.5545], ["Ga", 0.4995, 0.8326, 0.5544], ["Ga", 0.4997, 0.3328, 0.5537], ["Ga", 0.6667, 0.6676, 0.5535], ["Ga", 0.8328, 0.0004, 0.5541], ["Ga", 0.6669, 0.1664, 0.5539], ["Ga", 0.8336, 0.4993, 0.5536], ["Ga", 0.0008, 0.8341, 0.5534], ["Ga", 0.0003, 0.3322, 0.5552], ["N", 0.0, 0.5, 0.5402], ["N", 0.1667, 0.8333, 0.5402], ["N", 0.0, 0.0, 0.5402], ["N", 0.1667, 0.3333, 0.5402], ["N", 0.3333, 0.6667, 0.5402], ["N", 0.3333, 0.1667, 0.5402], ["N", 0.5, 0.5, 0.5402], ["N", 0.6667, 0.8333, 0.5402], ["N", 0.5, 0.0, 0.5402], ["N", 0.6667, 0.3333, 0.5402], ["N", 0.8333, 0.6667, 0.5402], ["N", 0.8333, 0.1667, 0.5402], ["Ga", 0.0, 0.5, 0.4976], ["Ga", 0.1667, 0.8333, 0.4976], ["Ga", 0.0, 0.0, 0.4976], ["Ga", 0.1667, 0.3333, 0.4976], ["Ga", 0.3333, 0.6667, 0.4976], ["Ga", 0.3333, 0.1667, 0.4976], ["Ga", 0.5, 0.5, 0.4976], ["Ga", 0.6667, 0.8333, 0.4976], ["Ga", 0.5, 0.0, 0.4976], ["Ga", 0.6667, 0.3333, 0.4976], ["Ga", 0.8333, 0.6667, 0.4976], ["Ga", 0.8333, 0.1667, 0.4976], ["N", 0.1667, 0.6667, 0.4837], ["N", 0.3333, 1.0, 0.4837], ["N", 0.1667, 0.1667, 0.4837], ["N", 0.3333, 0.5, 0.4837], ["N", 0.5, 0.8333, 0.4837], ["N", 0.5, 0.3333, 0.4837], ["N", 0.6667, 0.6667, 0.4837], ["N", 0.8333, 1.0, 0.4837], ["N", 0.6667, 0.1667, 0.4837], ["N", 0.8333, 0.5, 0.4837], ["N", 0.0, 0.8333, 0.4837], ["N", 1.0, 0.3333, 0.4837], ["Ga", 0.1667, 0.6667, 0.4411], ["Ga", 0.3333, 1.0, 0.4411], ["Ga", 0.1667, 0.1667, 0.4411], ["Ga", 0.3333, 0.5, 0.4411], ["Ga", 0.5, 0.8333, 0.4411], ["Ga", 0.5, 0.3333, 0.4411], ["Ga", 0.6667, 0.6667, 0.4411], ["Ga", 0.8333, 1.0, 0.4411], ["Ga", 0.6667, 0.1667, 0.4411], ["Ga", 0.8333, 0.5, 0.4411], ["Ga", 0.0, 0.8333, 0.4411], ["Ga", 1.0, 0.3333, 0.4411], ["N", 0.0, 0.5, 0.4271], ["N", 0.1667, 0.8333, 0.4271], ["N", 0.0, 0.0, 0.4271], ["N", 0.1667, 0.3333, 0.4271], ["N", 0.3333, 0.6667, 0.4271], ["N", 0.3333, 0.1667, 0.4271], ["N", 0.5, 0.5, 0.4271], ["N", 0.6667, 0.8333, 0.4271], ["N", 0.5, 0.0, 0.4271], ["N", 0.6667, 0.3333, 0.4271], ["N", 0.8333, 0.6667, 0.4271], ["N", 0.8333, 0.1667, 0.4271], ["Ga", 0.0, 0.5, 0.3845], ["Ga", 0.1667, 0.8333, 0.3845], ["Ga", 0.0, 0.0, 0.3845], ["Ga", 0.1667, 0.3333, 0.3845], ["Ga", 0.3333, 0.6667, 0.3845], ["Ga", 0.3333, 0.1667, 0.3845], ["Ga", 0.5, 0.5, 0.3845], ["Ga", 0.6667, 0.8333, 0.3845], ["Ga", 0.5, 0.0, 0.3845], ["Ga", 0.6667, 0.3333, 0.3845], ["Ga", 0.8333, 0.6667, 0.3845], ["Ga", 0.8333, 0.1667, 0.3845], ["N", 0.1667, 0.6667, 0.3706], ["N", 0.3333, 1.0, 0.3706], ["N", 0.1667, 0.1667, 0.3706], ["N", 0.3333, 0.5, 0.3706], ["N", 0.5, 0.8333, 0.3706], ["N", 0.5, 0.3333, 0.3706], ["N", 0.6667, 0.6667, 0.3706], ["N", 0.8333, 1.0, 0.3706], ["N", 0.6667, 0.1667, 0.3706], ["N", 0.8333, 0.5, 0.3706], ["N", 0.0, 0.8333, 0.3706], ["N", 1.0, 0.3333, 0.3706], ["H", 0.3333, 1.0, 0.3484], ["H", 0.1667, 0.1667, 0.3484], ["H", 0.3333, 0.5, 0.3484], ["H", 0.5, 0.8333, 0.3484], ["H", 0.6667, 0.6667, 0.3484], ["H", 0.6667, 0.1667, 0.3484], ["H", 0.8333, 0.5, 0.3484], ["H", 0.0, 0.8333, 0.3484], ["H", 1.0, 0.3333, 0.3484], ["Ga", 0.0008, 0.4923, 0.9997], ["Ga", 0.1592, 0.8238, 0.0015], ["Ga", 0.0024, 0.002, 0.0033], ["Ga", 0.1656, 0.3294, 0.0023], ["Ga", 0.3275, 0.6611, 0.9977], ["Ga", 0.3349, 0.1637, 0.0019], ["Ga", 0.4949, 0.497, 0.9965], ["Ga", 0.6615, 0.8296, 0.0037], ["Ga", 0.4995, 0.9953, 0.9966], ["Ga", 0.6657, 0.3369, 0.9957], ["Ga", 0.83, 0.6666, 0.0097], ["Ga", 0.8336, 0.1602, 0.0001], ["N", 0.1632, 0.6597, 0.0143], ["N", 0.3317, 0.9934, 0.0129], ["N", 0.1697, 0.1648, 0.0159], ["N", 0.3328, 0.4989, 0.0135], ["N", 0.4934, 0.8295, 0.0136], ["N", 0.5014, 0.3339, 0.0126], ["N", 0.6602, 0.6606, 0.0148], ["N", 0.8319, 0.9951, 0.0157], ["N", 0.6655, 0.1676, 0.0111], ["N", 0.8332, 0.4988, 0.013], ["N", 0.9978, 0.8333, 0.0159], ["N", 0.9967, 0.3266, 0.0147], ["Ga", 0.1669, 0.6652, 0.0564], ["Ga", 0.3342, 0.9993, 0.056], ["Ga", 0.1679, 0.1673, 0.0577], ["Ga", 0.334, 0.5008, 0.056], ["Ga", 0.4974, 0.833, 0.0562], ["Ga", 0.5012, 0.3345, 0.0556], ["Ga", 0.6631, 0.6653, 0.0579], ["Ga", 0.8333, 0.0002, 0.0575], ["Ga", 0.6659, 0.1666, 0.055], ["Ga", 0.8332, 0.4966, 0.0569], ["Ga", 0.0019, 0.8353, 0.0585], ["Ga", 0.9995, 0.3322, 0.0569], ["N", 0.0, 0.5, 0.0705], ["N", 0.1667, 0.8333, 0.0705], ["N", 0.0, 0.0, 0.0705], ["N", 0.1667, 0.3333, 0.0705], ["N", 0.3333, 0.6667, 0.0705], ["N", 0.3333, 0.1667, 0.0705], ["N", 0.5, 0.5, 0.0705], ["N", 0.6667, 0.8333, 0.0705], ["N", 0.5, 0.0, 0.0705], ["N", 0.6667, 0.3333, 0.0705], ["N", 0.8333, 0.6667, 0.0705], ["N", 0.8333, 0.1667, 0.0705], ["Ga", 0.0, 0.5, 0.113], ["Ga", 0.1667, 0.8333, 0.113], ["Ga", 0.0, 0.0, 0.113], ["Ga", 0.1667, 0.3333, 0.113], ["Ga", 0.3333, 0.6667, 0.113], ["Ga", 0.3333, 0.1667, 0.113], ["Ga", 0.5, 0.5, 0.113], ["Ga", 0.6667, 0.8333, 0.113], ["Ga", 0.5, 0.0, 0.113], ["Ga", 0.6667, 0.3333, 0.113], ["Ga", 0.8333, 0.6667, 0.113], ["Ga", 0.8333, 0.1667, 0.113], ["N", 0.1667, 0.6667, 0.127], ["N", 0.3333, 1.0, 0.127], ["N", 0.1667, 0.1667, 0.127], ["N", 0.3333, 0.5, 0.127], ["N", 0.5, 0.8333, 0.127], ["N", 0.5, 0.3333, 0.127], ["N", 0.6667, 0.6667, 0.127], ["N", 0.8333, 1.0, 0.127], ["N", 0.6667, 0.1667, 0.127], ["N", 0.8333, 0.5, 0.127], ["N", 0.0, 0.8333, 0.127], ["N", 1.0, 0.3333, 0.127], ["Ga", 0.1667, 0.6667, 0.1696], ["Ga", 0.3333, 1.0, 0.1696], ["Ga", 0.1667, 0.1667, 0.1696], ["Ga", 0.3333, 0.5, 0.1696], ["Ga", 0.5, 0.8333, 0.1696], ["Ga", 0.5, 0.3333, 0.1696], ["Ga", 0.6667, 0.6667, 0.1696], ["Ga", 0.8333, 1.0, 0.1696], ["Ga", 0.6667, 0.1667, 0.1696], ["Ga", 0.8333, 0.5, 0.1696], ["Ga", 0.0, 0.8333, 0.1696], ["Ga", 1.0, 0.3333, 0.1696], ["N", 0.0, 0.5, 0.1835], ["N", 0.1667, 0.8333, 0.1835], ["N", 0.0, 0.0, 0.1835], ["N", 0.1667, 0.3333, 0.1835], ["N", 0.3333, 0.6667, 0.1835], ["N", 0.3333, 0.1667, 0.1835], ["N", 0.5, 0.5, 0.1835], ["N", 0.6667, 0.8333, 0.1835], ["N", 0.5, 0.0, 0.1835], ["N", 0.6667, 0.3333, 0.1835], ["N", 0.8333, 0.6667, 0.1835], ["N", 0.8333, 0.1667, 0.1835], ["Ga", 0.0, 0.5, 0.2261], ["Ga", 0.1667, 0.8333, 0.2261], ["Ga", 0.0, 0.0, 0.2261], ["Ga", 0.1667, 0.3333, 0.2261], ["Ga", 0.3333, 0.6667, 0.2261], ["Ga", 0.3333, 0.1667, 0.2261], ["Ga", 0.5, 0.5, 0.2261], ["Ga", 0.6667, 0.8333, 0.2261], ["Ga", 0.5, 0.0, 0.2261], ["Ga", 0.6667, 0.3333, 0.2261], ["Ga", 0.8333, 0.6667, 0.2261], ["Ga", 0.8333, 0.1667, 0.2261], ["N", 0.1667, 0.6667, 0.24], ["N", 0.3333, 1.0, 0.24], ["N", 0.1667, 0.1667, 0.24], ["N", 0.3333, 0.5, 0.24], ["N", 0.5, 0.8333, 0.24], ["N", 0.5, 0.3333, 0.24], ["N", 0.6667, 0.6667, 0.24], ["N", 0.8333, 1.0, 0.24], ["N", 0.6667, 0.1667, 0.24], ["N", 0.8333, 0.5, 0.24], ["N", 0.0, 0.8333, 0.24], ["N", 1.0, 0.3333, 0.24], ["H", 0.3333, 1.0, 0.2622], ["H", 0.1667, 0.1667, 0.2622], ["H", 0.3333, 0.5, 0.2622], ["H", 0.5, 0.8333, 0.2622], ["H", 0.6667, 0.6667, 0.2622], ["H", 0.6667, 0.1667, 0.2622], ["H", 0.8333, 0.5, 0.2622], ["H", 0.0, 0.8333, 0.2622], ["H", 1.0, 0.3333, 0.2622], ["O", 0.8287, 0.1179, 0.9609], ["O", 0.0604, 0.86, 0.7552], ["Pr", 0.2788, 0.9332, 0.9318], ["O", 0.7889, 0.1434, 0.6514], ["O", 0.534, 0.1685, 0.8382], ["O", 0.852, 0.7918, 0.9334], ["Ti", 0.0004, 0.8561, 0.6657], ["O", 0.2804, 0.4904, 0.8051], ["Ti", 0.8264, 0.9491, 0.9458], ["O", 0.9973, 0.4982, 0.6505], ["O", 0.5144, 0.1895, 0.6989], ["O", 0.1533, 0.6427, 0.8386], ["O", 0.1017, 0.942, 0.6991], ["Ti", 0.9474, 0.8788, 0.7281], ["O", 0.3851, 0.3547, 0.6921], ["O", 0.5119, 0.7634, 0.7459], ["O", 0.5027, 0.9871, 0.6501], ["O", 0.2689, 0.0433, 0.8569], ["O", 0.4958, 0.9881, 0.9558], ["O", 0.1559, 0.0398, 0.9128], ["O", 0.3069, 0.0671, 0.7957], ["O", 0.7479, 0.0762, 0.7068], ["O", 0.6818, 0.3677, 0.9554], ["Ti", 0.0783, 0.4847, 0.7345], ["Pr", 0.1436, 0.2357, 0.705], ["O", 0.5762, 0.6485, 0.8994], ["O", 0.0776, 0.0902, 0.7946], ["O", 0.2577, 0.2996, 0.9127], ["O", 0.9824, 0.4634, 0.9602], ["O", 0.7652, 0.5689, 0.8992], ["Ti", 0.2322, 0.1733, 0.8804], ["O", 0.3661, 0.8754, 0.8861], ["O", 0.7345, 0.9644, 0.7667], ["Pr", 0.8532, 0.0965, 0.8677], ["O", 0.0949, 0.3382, 0.7478], ["O", 0.3204, 0.1544, 0.9609], ["O", 0.8642, 0.8572, 0.8692], ["Ti", 0.4959, 0.2955, 0.6716], ["O", 0.6547, 0.3314, 0.6488], ["Pr", 0.1262, 0.4349, 0.9262], ["Ti", 0.1744, 0.0475, 0.7694], ["O", 0.9817, 0.0459, 0.7366], ["O", 0.6665, 0.844, 0.6509], ["O", 0.5815, 0.6762, 0.8038], ["Ti", 0.3836, 0.5113, 0.6748], ["O", 0.6401, 0.0787, 0.8817], ["Ti", 0.4414, 0.5017, 0.7939], ["Ti", 0.7655, 0.7351, 0.8973], ["Ti", 0.1305, 0.5155, 0.809], ["O", 0.4416, 0.3437, 0.8038], ["Ti", 0.6139, 0.9675, 0.7359], ["O", 0.3543, 0.1574, 0.6506], ["O", 0.9832, 0.3495, 0.8155], ["O", 0.8472, 0.6798, 0.6474], ["Pr", 0.9319, 0.1722, 0.7795], ["O", 0.503, 0.5132, 0.9574], ["O", 0.5535, 0.0719, 0.7507], ["O", 0.1487, 0.8352, 0.6501], ["O", 0.0845, 0.1435, 0.8601], ["Pr", 0.7097, 0.1909, 0.9301], ["O", 0.3218, 0.6427, 0.6526], ["O", 0.7641, 0.7434, 0.7487], ["O", 0.8221, 0.9727, 0.8198], ["O", 0.5623, 0.6452, 0.6954], ["O", 0.898, 0.4324, 0.7349], ["Ti", 0.4784, 0.0674, 0.8734], ["O", 0.1416, 0.6447, 0.7044], ["Pr", 0.887, 0.6015, 0.7703], ["O", 0.1021, 0.5748, 0.7731], ["O", 0.2112, 0.3711, 0.6533], ["Pr", 0.9135, 0.6103, 0.9388], ["Pr", 0.7991, 0.3165, 0.6869], ["O", 0.1588, 0.3048, 0.9627], ["Ti", 0.6459, 0.974, 0.6707], ["O", 0.2802, 0.5121, 0.7038], ["Pr", 0.4877, 0.7601, 0.9258], ["Ti", 0.5744, 0.6562, 0.7357], ["Ti", 0.1795, 0.1647, 0.9438], ["Pr", 0.5149, 0.2659, 0.7524], ["O", 0.4651, 0.4894, 0.7546], ["O", 0.1103, 0.7952, 0.9631], ["O", 0.6859, 0.4781, 0.6965], ["Ti", 0.2201, 0.6948, 0.8762], ["O", 0.6909, 0.4282, 0.7753], ["O", 0.3106, 0.652, 0.9578], ["O", 0.7548, 0.9502, 0.9113], ["O", 0.0291, 0.3728, 0.6954], ["O", 0.3903, 0.3043, 0.8616], ["Pr", 0.5227, 0.4171, 0.917], ["Ti", 0.7452, 0.8305, 0.7932], ["O", 0.9187, 0.2722, 0.9032], ["O", 0.2895, 0.5968, 0.8918], ["Ti", 0.1465, 0.5405, 0.6747], ["O", 0.2701, 0.1707, 0.7419], ["O", 0.868, 0.7679, 0.8022], ["Ti", 0.3932, 0.1939, 0.829], ["O", 0.0128, 0.0227, 0.9627], ["O", 0.5029, 0.8919, 0.7002], ["O", 0.4736, 0.1608, 0.9049], ["O", 0.5365, 0.5061, 0.6489], ["Pr", 0.3303, 0.9388, 0.687], ["O", 0.8455, 0.78, 0.6942], ["Ti", 0.6997, 0.6156, 0.6756], ["O", 0.098, 0.6769, 0.9043], ["O", 0.0033, 0.001, 0.6489], ["O", 0.664, 0.8302, 0.9637], ["Pr", 0.026, 0.9237, 0.8343]]}, "structure_after_r2scan": {"lattice_angstrom": [[9.567, 5.524, 0.0], [-9.567, 5.524, 0.0], [0.0, 0.0, 45.948]], "sites_fractional": [["Ga", 0.0009, 0.502, 0.6109], ["Ga", 0.1684, 0.8357, 0.6103], ["Ga", 0.002, 0.0054, 0.609], ["Ga", 0.1749, 0.3401, 0.6141], ["Ga", 0.336, 0.6684, 0.6115], ["Ga", 0.3359, 0.1669, 0.6108], ["Ga", 0.508, 0.5042, 0.6087], ["Ga", 0.6701, 0.8382, 0.6111], ["Ga", 0.5029, 0.0031, 0.6098], ["Ga", 0.6678, 0.3349, 0.609], ["Ga", 0.8378, 0.6703, 0.6079], ["Ga", 0.8318, 0.168, 0.6122], ["N", 0.1693, 0.6688, 0.5972], ["N", 0.335, 0.001, 0.5965], ["N", 0.1716, 0.1731, 0.5977], ["N", 0.3387, 0.5036, 0.597], ["N", 0.5011, 0.834, 0.5969], ["N", 0.5003, 0.3344, 0.5958], ["N", 0.6715, 0.6732, 0.596], ["N", 0.835, 0.0044, 0.5966], ["N", 0.6684, 0.169, 0.5958], ["N", 0.836, 0.5021, 0.596], ["N", 0.0045, 0.8386, 0.5955], ["N", 0.0038, 0.3342, 0.5987], ["Ga", 0.1672, 0.667, 0.5546], ["Ga", 0.3336, 0.0002, 0.5542], ["Ga", 0.1679, 0.1687, 0.5548], ["Ga", 0.3333, 0.5001, 0.5546], ["Ga", 0.4999, 0.8329, 0.5545], ["Ga", 0.4997, 0.3331, 0.5538], ["Ga", 0.6671, 0.6681, 0.5538], ["Ga", 0.8331, 0.0008, 0.5543], ["Ga", 0.6672, 0.1667, 0.554], ["Ga", 0.834, 0.5, 0.5538], ["Ga", 0.0011, 0.8344, 0.5536], ["Ga", 0.0007, 0.3328, 0.5554], ["N", 0.0, 0.5, 0.5402], ["N", 0.1667, 0.8333, 0.5402], ["N", 0.0, 0.0, 0.5402], ["N", 0.1667, 0.3333, 0.5402], ["N", 0.3333, 0.6667, 0.5402], ["N", 0.3333, 0.1667, 0.5402], ["N", 0.5, 0.5, 0.5402], ["N", 0.6667, 0.8333, 0.5402], ["N", 0.5, 0.0, 0.5402], ["N", 0.6667, 0.3333, 0.5402], ["N", 0.8333, 0.6667, 0.5402], ["N", 0.8333, 0.1667, 0.5402], ["Ga", 0.0, 0.5, 0.4976], ["Ga", 0.1667, 0.8333, 0.4976], ["Ga", 0.0, 0.0, 0.4976], ["Ga", 0.1667, 0.3333, 0.4976], ["Ga", 0.3333, 0.6667, 0.4976], ["Ga", 0.3333, 0.1667, 0.4976], ["Ga", 0.5, 0.5, 0.4976], ["Ga", 0.6667, 0.8333, 0.4976], ["Ga", 0.5, 0.0, 0.4976], ["Ga", 0.6667, 0.3333, 0.4976], ["Ga", 0.8333, 0.6667, 0.4976], ["Ga", 0.8333, 0.1667, 0.4976], ["N", 0.1667, 0.6667, 0.4837], ["N", 0.3333, 1.0, 0.4837], ["N", 0.1667, 0.1667, 0.4837], ["N", 0.3333, 0.5, 0.4837], ["N", 0.5, 0.8333, 0.4837], ["N", 0.5, 0.3333, 0.4837], ["N", 0.6667, 0.6667, 0.4837], ["N", 0.8333, 1.0, 0.4837], ["N", 0.6667, 0.1667, 0.4837], ["N", 0.8333, 0.5, 0.4837], ["N", 0.0, 0.8333, 0.4837], ["N", 1.0, 0.3333, 0.4837], ["Ga", 0.1667, 0.6667, 0.4411], ["Ga", 0.3333, 1.0, 0.4411], ["Ga", 0.1667, 0.1667, 0.4411], ["Ga", 0.3333, 0.5, 0.4411], ["Ga", 0.5, 0.8333, 0.4411], ["Ga", 0.5, 0.3333, 0.4411], ["Ga", 0.6667, 0.6667, 0.4411], ["Ga", 0.8333, 1.0, 0.4411], ["Ga", 0.6667, 0.1667, 0.4411], ["Ga", 0.8333, 0.5, 0.4411], ["Ga", 0.0, 0.8333, 0.4411], ["Ga", 1.0, 0.3333, 0.4411], ["N", 0.0, 0.5, 0.4271], ["N", 0.1667, 0.8333, 0.4271], ["N", 0.0, 0.0, 0.4271], ["N", 0.1667, 0.3333, 0.4271], ["N", 0.3333, 0.6667, 0.4271], ["N", 0.3333, 0.1667, 0.4271], ["N", 0.5, 0.5, 0.4271], ["N", 0.6667, 0.8333, 0.4271], ["N", 0.5, 0.0, 0.4271], ["N", 0.6667, 0.3333, 0.4271], ["N", 0.8333, 0.6667, 0.4271], ["N", 0.8333, 0.1667, 0.4271], ["Ga", 0.0, 0.5, 0.3845], ["Ga", 0.1667, 0.8333, 0.3845], ["Ga", 0.0, 0.0, 0.3845], ["Ga", 0.1667, 0.3333, 0.3845], ["Ga", 0.3333, 0.6667, 0.3845], ["Ga", 0.3333, 0.1667, 0.3845], ["Ga", 0.5, 0.5, 0.3845], ["Ga", 0.6667, 0.8333, 0.3845], ["Ga", 0.5, 0.0, 0.3845], ["Ga", 0.6667, 0.3333, 0.3845], ["Ga", 0.8333, 0.6667, 0.3845], ["Ga", 0.8333, 0.1667, 0.3845], ["N", 0.1667, 0.6667, 0.3706], ["N", 0.3333, 1.0, 0.3706], ["N", 0.1667, 0.1667, 0.3706], ["N", 0.3333, 0.5, 0.3706], ["N", 0.5, 0.8333, 0.3706], ["N", 0.5, 0.3333, 0.3706], ["N", 0.6667, 0.6667, 0.3706], ["N", 0.8333, 1.0, 0.3706], ["N", 0.6667, 0.1667, 0.3706], ["N", 0.8333, 0.5, 0.3706], ["N", 0.0, 0.8333, 0.3706], ["N", 1.0, 0.3333, 0.3706], ["H", 0.3333, 1.0, 0.3484], ["H", 0.1667, 0.1667, 0.3484], ["H", 0.3333, 0.5, 0.3484], ["H", 0.5, 0.8333, 0.3484], ["H", 0.6667, 0.6667, 0.3484], ["H", 0.6667, 0.1667, 0.3484], ["H", 0.8333, 0.5, 0.3484], ["H", 0.0, 0.8333, 0.3484], ["H", 1.0, 0.3333, 0.3484], ["Ga", 0.0006, 0.4937, 0.999], ["Ga", 0.1586, 0.825, 0.0008], ["Ga", 0.001, 0.0028, 0.0026], ["Ga", 0.1648, 0.3308, 0.0022], ["Ga", 0.3274, 0.6621, 0.9971], ["Ga", 0.3337, 0.1643, 0.0015], ["Ga", 0.4937, 0.4968, 0.9966], ["Ga", 0.6595, 0.8292, 0.0033], ["Ga", 0.4985, 0.9958, 0.9959], ["Ga", 0.6656, 0.3384, 0.9949], ["Ga", 0.8297, 0.6676, 0.0093], ["Ga", 0.8319, 0.1611, 0.0002], ["N", 0.1629, 0.6611, 0.014], ["N", 0.3311, 0.9942, 0.0127], ["N", 0.1685, 0.1654, 0.0157], ["N", 0.3319, 0.4999, 0.0136], ["N", 0.4927, 0.8307, 0.0135], ["N", 0.5009, 0.3335, 0.0126], ["N", 0.6596, 0.6613, 0.0149], ["N", 0.8305, 0.9952, 0.0156], ["N", 0.6639, 0.1682, 0.0111], ["N", 0.8328, 0.4997, 0.0129], ["N", 0.9975, 0.8349, 0.0158], ["N", 0.9958, 0.3279, 0.0147], ["Ga", 0.1669, 0.6654, 0.056], ["Ga", 0.3342, 0.9993, 0.0557], ["Ga", 0.1677, 0.1673, 0.0574], ["Ga", 0.3338, 0.5011, 0.0558], ["Ga", 0.497, 0.8332, 0.0559], ["Ga", 0.5011, 0.3343, 0.0553], ["Ga", 0.663, 0.6654, 0.0576], ["Ga", 0.8332, 0.0001, 0.0573], ["Ga", 0.6652, 0.1667, 0.0547], ["Ga", 0.8332, 0.4967, 0.0566], ["Ga", 0.0019, 0.8356, 0.0581], ["Ga", 0.9994, 0.3325, 0.0567], ["N", 0.0, 0.5, 0.0705], ["N", 0.1667, 0.8333, 0.0705], ["N", 0.0, 0.0, 0.0705], ["N", 0.1667, 0.3333, 0.0705], ["N", 0.3333, 0.6667, 0.0705], ["N", 0.3333, 0.1667, 0.0705], ["N", 0.5, 0.5, 0.0705], ["N", 0.6667, 0.8333, 0.0705], ["N", 0.5, 0.0, 0.0705], ["N", 0.6667, 0.3333, 0.0705], ["N", 0.8333, 0.6667, 0.0705], ["N", 0.8333, 0.1667, 0.0705], ["Ga", 0.0, 0.5, 0.113], ["Ga", 0.1667, 0.8333, 0.113], ["Ga", 0.0, 0.0, 0.113], ["Ga", 0.1667, 0.3333, 0.113], ["Ga", 0.3333, 0.6667, 0.113], ["Ga", 0.3333, 0.1667, 0.113], ["Ga", 0.5, 0.5, 0.113], ["Ga", 0.6667, 0.8333, 0.113], ["Ga", 0.5, 0.0, 0.113], ["Ga", 0.6667, 0.3333, 0.113], ["Ga", 0.8333, 0.6667, 0.113], ["Ga", 0.8333, 0.1667, 0.113], ["N", 0.1667, 0.6667, 0.127], ["N", 0.3333, 1.0, 0.127], ["N", 0.1667, 0.1667, 0.127], ["N", 0.3333, 0.5, 0.127], ["N", 0.5, 0.8333, 0.127], ["N", 0.5, 0.3333, 0.127], ["N", 0.6667, 0.6667, 0.127], ["N", 0.8333, 1.0, 0.127], ["N", 0.6667, 0.1667, 0.127], ["N", 0.8333, 0.5, 0.127], ["N", 0.0, 0.8333, 0.127], ["N", 1.0, 0.3333, 0.127], ["Ga", 0.1667, 0.6667, 0.1696], ["Ga", 0.3333, 1.0, 0.1696], ["Ga", 0.1667, 0.1667, 0.1696], ["Ga", 0.3333, 0.5, 0.1696], ["Ga", 0.5, 0.8333, 0.1696], ["Ga", 0.5, 0.3333, 0.1696], ["Ga", 0.6667, 0.6667, 0.1696], ["Ga", 0.8333, 1.0, 0.1696], ["Ga", 0.6667, 0.1667, 0.1696], ["Ga", 0.8333, 0.5, 0.1696], ["Ga", 0.0, 0.8333, 0.1696], ["Ga", 1.0, 0.3333, 0.1696], ["N", 0.0, 0.5, 0.1835], ["N", 0.1667, 0.8333, 0.1835], ["N", 0.0, 0.0, 0.1835], ["N", 0.1667, 0.3333, 0.1835], ["N", 0.3333, 0.6667, 0.1835], ["N", 0.3333, 0.1667, 0.1835], ["N", 0.5, 0.5, 0.1835], ["N", 0.6667, 0.8333, 0.1835], ["N", 0.5, 0.0, 0.1835], ["N", 0.6667, 0.3333, 0.1835], ["N", 0.8333, 0.6667, 0.1835], ["N", 0.8333, 0.1667, 0.1835], ["Ga", 0.0, 0.5, 0.2261], ["Ga", 0.1667, 0.8333, 0.2261], ["Ga", 0.0, 0.0, 0.2261], ["Ga", 0.1667, 0.3333, 0.2261], ["Ga", 0.3333, 0.6667, 0.2261], ["Ga", 0.3333, 0.1667, 0.2261], ["Ga", 0.5, 0.5, 0.2261], ["Ga", 0.6667, 0.8333, 0.2261], ["Ga", 0.5, 0.0, 0.2261], ["Ga", 0.6667, 0.3333, 0.2261], ["Ga", 0.8333, 0.6667, 0.2261], ["Ga", 0.8333, 0.1667, 0.2261], ["N", 0.1667, 0.6667, 0.24], ["N", 0.3333, 1.0, 0.24], ["N", 0.1667, 0.1667, 0.24], ["N", 0.3333, 0.5, 0.24], ["N", 0.5, 0.8333, 0.24], ["N", 0.5, 0.3333, 0.24], ["N", 0.6667, 0.6667, 0.24], ["N", 0.8333, 1.0, 0.24], ["N", 0.6667, 0.1667, 0.24], ["N", 0.8333, 0.5, 0.24], ["N", 0.0, 0.8333, 0.24], ["N", 1.0, 0.3333, 0.24], ["H", 0.3333, 1.0, 0.2622], ["H", 0.1667, 0.1667, 0.2622], ["H", 0.3333, 0.5, 0.2622], ["H", 0.5, 0.8333, 0.2622], ["H", 0.6667, 0.6667, 0.2622], ["H", 0.6667, 0.1667, 0.2622], ["H", 0.8333, 0.5, 0.2622], ["H", 0.0, 0.8333, 0.2622], ["H", 1.0, 0.3333, 0.2622], ["O", 0.8199, 0.1157, 0.9616], ["O", 0.0738, 0.8864, 0.7576], ["Pr", 0.2786, 0.9416, 0.9308], ["O", 0.7938, 0.1532, 0.6515], ["O", 0.5468, 0.2022, 0.8407], ["O", 0.8446, 0.7918, 0.9331], ["Ti", 0.0087, 0.863, 0.6668], ["O", 0.2834, 0.5281, 0.8022], ["Ti", 0.8183, 0.9486, 0.9459], ["O", 0.0009, 0.508, 0.6509], ["O", 0.5228, 0.2045, 0.6985], ["O", 0.1483, 0.6592, 0.8392], ["O", 0.1137, 0.9576, 0.7001], ["Ti", 0.9644, 0.9013, 0.729], ["O", 0.3903, 0.3654, 0.6921], ["O", 0.5201, 0.7798, 0.7469], ["O", 0.5059, 0.9955, 0.6498], ["O", 0.2731, 0.0651, 0.8542], ["O", 0.4922, 0.9879, 0.9552], ["O", 0.1567, 0.0484, 0.9118], ["O", 0.3502, 0.1183, 0.7932], ["O", 0.7434, 0.097, 0.7069], ["O", 0.6858, 0.3703, 0.9547], ["Ti", 0.067, 0.5037, 0.7348], ["Pr", 0.1522, 0.2623, 0.7071], ["O", 0.5747, 0.651, 0.9002], ["O", 0.0999, 0.1132, 0.7963], ["O", 0.2566, 0.3075, 0.9136], ["O", 0.9853, 0.4693, 0.9597], ["O", 0.7644, 0.5693, 0.8985], ["Ti", 0.2329, 0.1868, 0.8802], ["O", 0.3651, 0.889, 0.886], ["O", 0.7387, 0.9922, 0.7674], ["Pr", 0.8506, 0.0939, 0.8684], ["O", 0.0932, 0.3633, 0.7489], ["O", 0.3143, 0.1518, 0.9608], ["O", 0.8618, 0.8697, 0.8704], ["Ti", 0.5005, 0.309, 0.6711], ["O", 0.6594, 0.3417, 0.6484], ["Pr", 0.1313, 0.4408, 0.9262], ["Ti", 0.1971, 0.0735, 0.7706], ["O", 0.9853, 0.0651, 0.7361], ["O", 0.6711, 0.8539, 0.6512], ["O", 0.5856, 0.7098, 0.8053], ["Ti", 0.3876, 0.5215, 0.6739], ["O", 0.6405, 0.0879, 0.8808], ["Ti", 0.4464, 0.5355, 0.7943], ["Ti", 0.7619, 0.7333, 0.8968], ["Ti", 0.125, 0.5357, 0.8083], ["O", 0.4456, 0.3893, 0.8103], ["Ti", 0.6122, 0.9829, 0.7359], ["O", 0.3599, 0.1647, 0.6508], ["O", 0.9891, 0.3651, 0.8153], ["O", 0.8522, 0.6919, 0.6477], ["Pr", 0.9471, 0.1889, 0.7811], ["O", 0.4997, 0.5069, 0.9579], ["O", 0.5272, 0.0691, 0.7482], ["O", 0.1567, 0.8441, 0.6508], ["O", 0.0855, 0.1607, 0.8602], ["Pr", 0.7116, 0.1928, 0.929], ["O", 0.3241, 0.6458, 0.6521], ["O", 0.7717, 0.7671, 0.75], ["O", 0.8372, 0.9967, 0.8197], ["O", 0.5684, 0.6571, 0.6952], ["O", 0.888, 0.4529, 0.7331], ["Ti", 0.4826, 0.0847, 0.873], ["O", 0.1472, 0.6609, 0.705], ["Pr", 0.8734, 0.6137, 0.7703], ["O", 0.0833, 0.5937, 0.7737], ["O", 0.2128, 0.3736, 0.6538], ["Pr", 0.9169, 0.6161, 0.9378], ["Pr", 0.8006, 0.3264, 0.6859], ["O", 0.1541, 0.3067, 0.9629], ["Ti", 0.648, 0.9843, 0.6706], ["O", 0.2883, 0.5252, 0.7033], ["Pr", 0.4858, 0.7697, 0.9244], ["Ti", 0.583, 0.6745, 0.7355], ["Ti", 0.1763, 0.1679, 0.9435], ["Pr", 0.5201, 0.2807, 0.75], ["O", 0.4827, 0.511, 0.7559], ["O", 0.1086, 0.8012, 0.9627], ["O", 0.6882, 0.4866, 0.6962], ["Ti", 0.2192, 0.7085, 0.8761], ["O", 0.6867, 0.4257, 0.7787], ["O", 0.3112, 0.6544, 0.9574], ["O", 0.7428, 0.9574, 0.9124], ["O", 0.033, 0.3913, 0.6966], ["O", 0.3984, 0.3226, 0.8655], ["Pr", 0.5235, 0.4179, 0.9163], ["Ti", 0.7495, 0.8515, 0.7925], ["O", 0.9233, 0.2768, 0.9039], ["O", 0.2882, 0.61, 0.892], ["Ti", 0.151, 0.5548, 0.6756], ["O", 0.2765, 0.1995, 0.7429], ["O", 0.8667, 0.782, 0.8027], ["Ti", 0.4074, 0.2268, 0.8294], ["O", 0.0072, 0.024, 0.9622], ["O", 0.5068, 0.8989, 0.6998], ["O", 0.4771, 0.17, 0.9058], ["O", 0.5414, 0.5145, 0.6491], ["Pr", 0.342, 0.9617, 0.6869], ["O", 0.8579, 0.7848, 0.6964], ["Ti", 0.707, 0.6289, 0.6762], ["O", 0.0996, 0.6953, 0.9044], ["O", 0.0053, 0.0019, 0.6492], ["O", 0.6561, 0.8265, 0.9635], ["Pr", 0.025, 0.9416, 0.8342]]}, "definitions": "The barrier for holes is the channel's valence edge less the insulator's, and that for electrons is the insulator's conduction edge less the channel's. By our own rule, the glass's valence edge passes over one filled level for every 20 anions, which in oxides usually puts it 0.2 to 0.7 eV under the highest, and with nitrogen can put it further. Its conduction edge passes over up to as many empty levels that are spread over fewer than ten atoms.", "run_times": ["r²SCAN and HSE06 on the channel's crystal in our DFT code (4 atoms): 11 s on 16 vCPUs (Intel Xeon).", "melt, quench and vibrations of the glass with PET-MAD, 6 runs (98 atoms): 2,115 to 2,864 s each on 4 vCPUs (AMD EPYC).", "r²SCAN relaxation of the glass in our DFT code, 6 runs (98 atoms): 189 to 895 s each on 16 vCPUs (AMD EPYC).", "levels of the glass in our DFT code, once with HSE06 and twice with dielectric-dependent PBE0, 6 runs (98 atoms): 251 to 770 s each on 16 vCPUs (AMD EPYC, Intel Xeon).", "melt and quench of the insulator on the channel with PET-MAD, 10 runs (275 atoms): 1,199 to 3,864 s each on 16 vCPUs (AMD EPYC).", "r²SCAN relaxation of the stack in our DFT code, 10 runs (365 atoms): 576 to 1,372 s each on 16 vCPUs (AMD EPYC, Intel Xeon)."]}